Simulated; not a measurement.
{"series": "A free film of rutile (P4₂/mnm) TiO2 with (001) faces, 10 layers of cations thick, in a 2×2 cell, at its crystal's own lattice, with n × (O replaced by 2 F) on each face of the cell", "what_changes": "the number n", "about": "These values are gathered from the members' own records, and the series may have further members that aren't given here. A pair of members is compared in the methods that have both. The methods disagree on it if two put it in opposite orders, each by more than any stated margin, and it's otherwise too close to tell if one is within that margin. Signs are counted likewise. A percentage is null where the mean size is within the margin. Agreement between methods doesn't show that they're right.", "quantities": [{"quantity": "the mean surface energy of its two faces, against free HF and H2O at 0 K, in J/m²", "methods_and_checks": ["Single points, in VASP unless another code is named, on r²SCAN+rVV10 structures that the learned potential PET-MAD searched, at 0 K with static nuclei. One-shot HSE06 is HSE06's energy and levels on r²SCAN+rVV10's orbitals, without self-consistency. It hasn't been checked against measurements. A search with twice the effort, from another seed, found a lower form, by over 0.02 J/m², in 3 of 34 films with an ending or moved ions that keep their phase. The largest gain was 0.09 J/m², or 8% of their mean surface energy. The records give the forms so found, but a film with no such start may have missed as much."], "members": [{"member": "n = 2", "r²SCAN+rVV10": 0.778, "r²SCAN": 0.565, "PBEsol": 0.524, "LDA": 0.698, "one-shot HSE06": 0.475}, {"member": "n = 4", "r²SCAN+rVV10": -0.027, "r²SCAN": -0.211, "PBEsol": -0.17, "LDA": -0.099, "one-shot HSE06": -0.241}], "agreement": {"margin": 0.02, "all methods": {"on_each_member's_sign": {"agree": 2, "disagree": 0}, "on_each_pair's_order": {"agree": 1, "disagree": 0}}, "r²SCAN against r²SCAN+rVV10": {"on_each_member's_sign": {"agree": 2, "disagree": 0}, "on_each_pair's_order": {"agree": 1, "disagree": 0}, "mean_difference": -0.199, "mean_absolute_difference_as_percent_of_the_mean_size": 49.3, "mean_absolute_difference_in_changes_between_members_as_percent_of_their_mean_size": 3.6}, "PBEsol against r²SCAN+rVV10": {"on_each_member's_sign": {"agree": 2, "disagree": 0}, "on_each_pair's_order": {"agree": 1, "disagree": 0}, "mean_difference": -0.199, "mean_absolute_difference_as_percent_of_the_mean_size": 49.3, "mean_absolute_difference_in_changes_between_members_as_percent_of_their_mean_size": 13.8}, "LDA against r²SCAN+rVV10": {"on_each_member's_sign": {"agree": 2, "disagree": 0}, "on_each_pair's_order": {"agree": 1, "disagree": 0}, "mean_difference": -0.076, "mean_absolute_difference_as_percent_of_the_mean_size": 18.9, "mean_absolute_difference_in_changes_between_members_as_percent_of_their_mean_size": 1.0}, "one-shot HSE06 against r²SCAN+rVV10": {"on_each_member's_sign": {"agree": 2, "disagree": 0}, "on_each_pair's_order": {"agree": 1, "disagree": 0}, "mean_difference": -0.259, "mean_absolute_difference_as_percent_of_the_mean_size": 64.2, "mean_absolute_difference_in_changes_between_members_as_percent_of_their_mean_size": 11.1}}}, {"quantity": "the film's energy over the compound's usual crystal, against free HF and H2O at 0 K, in meV per cation", "methods_and_checks": ["Single points, in VASP unless another code is named, on r²SCAN+rVV10 structures that the learned potential PET-MAD searched, at 0 K with static nuclei. One-shot HSE06 is HSE06's energy and levels on r²SCAN+rVV10's orbitals, without self-consistency. It hasn't been checked against measurements. A search with twice the effort, from another seed, found a lower form, by over 0.02 J/m², in 3 of 34 films with an ending or moved ions that keep their phase. The largest gain was 0.09 J/m², or 8% of their mean surface energy. The records give the forms so found, but a film with no such start may have missed as much."], "members": [{"member": "n = 2", "r²SCAN+rVV10": 204.1, "r²SCAN": 148.3, "PBEsol": 137.5, "LDA": 183.1, "one-shot HSE06": 124.5}, {"member": "n = 4", "r²SCAN+rVV10": -7.1, "r²SCAN": -55.5, "PBEsol": -44.6, "LDA": -26.0, "one-shot HSE06": -63.2}], "agreement": {"margin": 3.0, "all methods": {"on_each_member's_sign": {"agree": 2, "disagree": 0}, "on_each_pair's_order": {"agree": 1, "disagree": 0}}, "r²SCAN against r²SCAN+rVV10": {"on_each_member's_sign": {"agree": 2, "disagree": 0}, "on_each_pair's_order": {"agree": 1, "disagree": 0}, "mean_difference": -52.1, "mean_absolute_difference_as_percent_of_the_mean_size": 49.3, "mean_absolute_difference_in_changes_between_members_as_percent_of_their_mean_size": 3.5}, "PBEsol against r²SCAN+rVV10": {"on_each_member's_sign": {"agree": 2, "disagree": 0}, "on_each_pair's_order": {"agree": 1, "disagree": 0}, "mean_difference": -52.0, "mean_absolute_difference_as_percent_of_the_mean_size": 49.3, "mean_absolute_difference_in_changes_between_members_as_percent_of_their_mean_size": 13.8}, "LDA against r²SCAN+rVV10": {"on_each_member's_sign": {"agree": 2, "disagree": 0}, "on_each_pair's_order": {"agree": 1, "disagree": 0}, "mean_difference": -19.9, "mean_absolute_difference_as_percent_of_the_mean_size": 18.9, "mean_absolute_difference_in_changes_between_members_as_percent_of_their_mean_size": 1.0}, "one-shot HSE06 against r²SCAN+rVV10": {"on_each_member's_sign": {"agree": 2, "disagree": 0}, "on_each_pair's_order": {"agree": 1, "disagree": 0}, "mean_difference": -67.8, "mean_absolute_difference_as_percent_of_the_mean_size": 64.3, "mean_absolute_difference_in_changes_between_members_as_percent_of_their_mean_size": 11.1}}}, {"quantity": "the film's gap, in eV", "methods_and_checks": ["Single points, in VASP unless another code is named, on r²SCAN+rVV10 structures that the learned potential PET-MAD searched, at 0 K with static nuclei. One-shot HSE06 is HSE06's energy and levels on r²SCAN+rVV10's orbitals, without self-consistency. The crystals' ionisation energies in HSE06, one-shot or self-consistent, against 9 from photoemission on oxides and GaN: 7% off on average (our mark is 10%), and 3 are too large in size; the changes between them are 71% off (mark 50%), and 24 of 27 go the right way. This missed our marks. A search with twice the effort, from another seed, found a lower form, by over 0.02 J/m², in 3 of 34 films with an ending or moved ions that keep their phase. The largest gain was 0.09 J/m², or 8% of their mean surface energy. The records give the forms so found, but a film with no such start may have missed as much. One-shot gaps are wider than self-consistent ones by 10% in TiO2, 32% in CeO2, and within 5% of them in our other compounds that had both."], "members": [{"member": "n = 2", "r²SCAN+rVV10": 2.61, "one-shot HSE06": 4.19}, {"member": "n = 4", "r²SCAN+rVV10": 2.5, "one-shot HSE06": 4.09}], "agreement": {"margin": 0.05, "one-shot HSE06 against r²SCAN+rVV10": {"on_each_member's_sign": {"agree": 2, "disagree": 0}, "on_each_pair's_order": {"agree": 1, "disagree": 0}, "mean_difference": 1.59, "mean_absolute_difference_as_percent_of_the_mean_size": 62.0, "mean_absolute_difference_in_changes_between_members_as_percent_of_their_mean_size": 9.1}}}, {"quantity": "the crystal's ionisation energy through the film's faces, as their mean, in eV", "methods_and_checks": ["Single points, in VASP unless another code is named, on r²SCAN+rVV10 structures that the learned potential PET-MAD searched, at 0 K with static nuclei. One-shot HSE06 is HSE06's energy and levels on r²SCAN+rVV10's orbitals, without self-consistency. The crystals' ionisation energies in HSE06, one-shot or self-consistent, against 9 from photoemission on oxides and GaN: 7% off on average (our mark is 10%), and 3 are too large in size; the changes between them are 71% off (mark 50%), and 24 of 27 go the right way. This missed our marks. A search with twice the effort, from another seed, found a lower form, by over 0.02 J/m², in 3 of 34 films with an ending or moved ions that keep their phase. The largest gain was 0.09 J/m², or 8% of their mean surface energy. The records give the forms so found, but a film with no such start may have missed as much. One-shot gaps are wider than self-consistent ones by 10% in TiO2, 32% in CeO2, and within 5% of them in our other compounds that had both."], "members": [{"member": "n = 2", "r²SCAN+rVV10": 7.59, "one-shot HSE06": 8.27}, {"member": "n = 4", "r²SCAN+rVV10": 8.63, "one-shot HSE06": 9.32}], "agreement": {"margin": 0.05, "one-shot HSE06 against r²SCAN+rVV10": {"on_each_member's_sign": {"agree": 2, "disagree": 0}, "on_each_pair's_order": {"agree": 1, "disagree": 0}, "mean_difference": 0.685, "mean_absolute_difference_as_percent_of_the_mean_size": 8.4, "mean_absolute_difference_in_changes_between_members_as_percent_of_their_mean_size": 1.0}}}, {"quantity": "the energy of the change from the bare film, against free HF and H2O at 0 K, in eV for each (O replaced by 2 F)", "methods_and_checks": ["Single points, in VASP unless another code is named, on r²SCAN+rVV10 structures that the learned potential PET-MAD searched, at 0 K with static nuclei. One-shot HSE06 is HSE06's energy and levels on r²SCAN+rVV10's orbitals, without self-consistency. It hasn't been checked against measurements. A search with twice the effort, from another seed, found a lower form, by over 0.02 J/m², in 3 of 34 films with an ending or moved ions that keep their phase. The largest gain was 0.09 J/m², or 8% of their mean surface energy. The records give the forms so found, but a film with no such start may have missed as much."], "members": [{"member": "n = 2", "r²SCAN+rVV10": -2.338, "r²SCAN": -2.28, "PBEsol": -2.067, "LDA": -2.335, "one-shot HSE06": -2.205}, {"member": "n = 4", "r²SCAN+rVV10": -2.225, "r²SCAN": -2.159, "PBEsol": -1.944, "LDA": -2.213, "one-shot HSE06": -2.041}], "agreement": {"margin": 0.03, "all methods": {"on_each_member's_sign": {"agree": 2, "disagree": 0}, "on_each_pair's_order": {"agree": 1, "disagree": 0}}, "r²SCAN against r²SCAN+rVV10": {"on_each_member's_sign": {"agree": 2, "disagree": 0}, "on_each_pair's_order": {"agree": 1, "disagree": 0}, "mean_difference": 0.062, "mean_absolute_difference_as_percent_of_the_mean_size": 2.7, "mean_absolute_difference_in_changes_between_members_as_percent_of_their_mean_size": 7.1}, "PBEsol against r²SCAN+rVV10": {"on_each_member's_sign": {"agree": 2, "disagree": 0}, "on_each_pair's_order": {"agree": 1, "disagree": 0}, "mean_difference": 0.276, "mean_absolute_difference_as_percent_of_the_mean_size": 12.1, "mean_absolute_difference_in_changes_between_members_as_percent_of_their_mean_size": 8.8}, "LDA against r²SCAN+rVV10": {"on_each_member's_sign": {"agree": 2, "disagree": 0}, "on_each_pair's_order": {"agree": 1, "disagree": 0}, "mean_difference": 0.0075, "mean_absolute_difference_as_percent_of_the_mean_size": 0.3, "mean_absolute_difference_in_changes_between_members_as_percent_of_their_mean_size": 8.0}, "one-shot HSE06 against r²SCAN+rVV10": {"on_each_member's_sign": {"agree": 2, "disagree": 0}, "on_each_pair's_order": {"agree": 1, "disagree": 0}, "mean_difference": 0.159, "mean_absolute_difference_as_percent_of_the_mean_size": 6.9, "mean_absolute_difference_in_changes_between_members_as_percent_of_their_mean_size": 45.1}}}, {"quantity": "the mean surface stress, in N/m", "methods_and_checks": ["Single points, in VASP unless another code is named, on r²SCAN+rVV10 structures that the learned potential PET-MAD searched, at 0 K with static nuclei. One-shot HSE06 is HSE06's energy and levels on r²SCAN+rVV10's orbitals, without self-consistency. It hasn't been checked against measurements. A search with twice the effort, from another seed, found a lower form, by over 0.02 J/m², in 3 of 34 films with an ending or moved ions that keep their phase. The largest gain was 0.09 J/m², or 8% of their mean surface energy. The records give the forms so found, but a film with no such start may have missed as much."], "members": [{"member": "n = 2", "r²SCAN+rVV10": -0.55}, {"member": "n = 4", "r²SCAN+rVV10": -1.22}]}]}